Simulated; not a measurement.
{"formula": "Ba6OSe3S2", "space_group": "C2/m", "property": "phonon spectrum", "method": {"name": "harmonic phonons by finite displacements in r²SCAN+rVV10", "program": "Our DFT code for the forces and phonopy 4.13 for the interpolation, with our own scripts for the force constants and sums", "known_error": "In our tests of r²SCAN, 11 of 136 crystals with a measured structure had an imaginary mode, and in 7 crystals whose lowest mode was at 20i to 73i cm⁻¹, VASP's lay within 9 cm⁻¹ of it."}, "notes": ["The force constants are from frozen waves at 6 distinct wavevectors, on a superlattice that is at least 9 Å across.", "The LO–TO splitting is from Born charges and ε∞ found by perturbation theory in our DFT code with r²SCAN.", "The optical frequencies at Γ are without the shift of the longitudinal modes.", "The zone's boundary is listed only where a wave doubles the cell.", "The dispersion's lines are in the reciprocal axes of the conventional cell, and run from Γ up to the wave that doubles the primitive cell. A point with * is interpolated, which is least sure for the lowest branches, and can make a real mode imaginary. At ζ = 0 the longitudinal modes have their shift for that direction. On a superlattice under 10 Å across, a low mode with * can be off by half or more, as one was in our test of HfVGe.", "A negative frequency is an imaginary one.", "Wavevectors q are in the reciprocal axes of the conventional cell.", "The remaining notes are on the crystal's structure and ground state.", "The gap in r²SCAN+rVV10 is typically 20 to 30% too narrow, by our tests."], "caution": "Some of these results are doubtful; see the notes after them.", "values": {"has_imaginary_modes": true, "most_imaginary_frequency_cm-1": -88, "most_imaginary_at": "Γ", "highest_frequency_cm-1": 264, "optical_frequencies_at_gamma_cm-1": [-88, 35, 38, 47, 48, 52, 56, 60, 78, 78, 82, 86, 86, 102, 103, 109, 113, 120, 125, 128, 129, 135, 138, 141, 143, 171, 174, 175, 183, 188, 208, 218, 219], "highest_longitudinal_frequency_at_gamma_cm-1": 264, "frequencies_at_zone_boundary_cm-1": {"q = (1, 0, 0)": [-88, 27, 31, 33, 33, 35, 47, 52, 62, 64, 70, 78, 79, 80, 86, 86, 89, 103, 110, 111, 121, 124, 128, 130, 133, 135, 147, 151, 168, 174, 175, 199, 201, 221, 226, 248], "q = (0, 0, 1/2)": [-86, 15, 35, 37, 51, 54, 55, 62, 68, 69, 69, 73, 74, 81, 89, 90, 91, 100, 102, 114, 120, 123, 129, 129, 131, 140, 143, 155, 167, 174, 175, 199, 208, 224, 233, 239], "q = (1, 0, 1/2)": [-86, 15, 38, 49, 56, 61, 61, 62, 64, 73, 74, 76, 82, 86, 90, 90, 90, 91, 97, 101, 113, 121, 128, 129, 130, 140, 141, 169, 174, 175, 176, 181, 186, 232, 233, 262], "q = (1/2, 1/2, 0)": [-61, -29, 44, 45, 47, 61, 62, 72, 78, 78, 81, 85, 85, 88, 89, 100, 103, 107, 114, 116, 122, 133, 134, 136, 141, 143, 145, 157, 161, 174, 179, 180, 191, 212, 213, 216], "q = (1/2, 1/2, 1/2)": [-54, -28, 39, 46, 47, 64, 72, 74, 76, 78, 83, 85, 88, 97, 100, 100, 101, 103, 107, 116, 124, 125, 134, 136, 138, 141, 149, 159, 164, 174, 178, 180, 192, 208, 208, 218]}, "dispersion_cm-1": {"(ζ, 0, 0)": {"ζ = 0": [-88, 0, 0, 0, 35, 39, 48, 52, 56, 60, 65, 78, 79, 86, 86, 95, 102, 103, 109, 116, 121, 125, 128, 129, 135, 138, 143, 149, 173, 175, 182, 188, 194, 218, 218, 261], "ζ = 1/2*": [-88, 16, 17, 35, 37, 38, 45, 48, 56, 63, 63, 79, 79, 86, 86, 92, 96, 103, 107, 118, 119, 126, 128, 130, 135, 136, 143, 151, 172, 174, 175, 196, 199, 218, 221, 256], "ζ = 1": [-88, 27, 31, 33, 33, 35, 47, 52, 62, 64, 70, 78, 79, 80, 86, 86, 89, 103, 110, 111, 121, 124, 128, 130, 133, 135, 147, 151, 168, 174, 175, 199, 201, 221, 226, 248]}, "(0, ζ, 0)": {"ζ = 0": [-28, 0, 0, 0, 35, 38, 47, 48, 52, 56, 67, 78, 79, 82, 86, 88, 102, 104, 109, 113, 120, 125, 129, 135, 138, 141, 143, 143, 171, 175, 183, 188, 208, 218, 219, 236], "ζ = 1/2*": [-61, -29, 44, 44, 48, 65, 65, 67, 72, 79, 83, 85, 86, 87, 93, 100, 103, 107, 109, 119, 125, 131, 134, 136, 140, 144, 145, 157, 161, 172, 179, 180, 194, 207, 215, 216], "ζ = 1": [-88, 27, 31, 33, 33, 35, 47, 52, 62, 64, 70, 78, 79, 80, 86, 86, 89, 103, 110, 111, 121, 124, 128, 130, 133, 135, 147, 151, 168, 174, 175, 199, 201, 221, 226, 248]}, "(0, 0, ζ)": {"ζ = 0": [-88, 0, 0, 0, 35, 44, 48, 52, 53, 56, 60, 79, 81, 86, 86, 100, 102, 103, 109, 114, 123, 125, 128, 129, 138, 139, 143, 148, 173, 175, 182, 188, 201, 218, 218, 251], "ζ = 1/4*": [-87, 16, 19, 36, 38, 45, 49, 58, 60, 65, 66, 70, 81, 85, 89, 92, 99, 102, 107, 118, 119, 123, 128, 129, 134, 140, 142, 152, 172, 174, 175, 196, 205, 221, 222, 248], "ζ = 1/2": [-86, 15, 35, 37, 51, 54, 55, 62, 68, 69, 69, 73, 74, 81, 89, 90, 91, 100, 102, 114, 120, 123, 129, 129, 131, 140, 143, 155, 167, 174, 175, 199, 208, 224, 233, 239]}}, "density_of_states": {"bin_width_cm-1": 20, "percent_of_modes": [1, 4, 9, 14, 14, 11, 14, 6, 8, 7, 6, 3, 1, 0], "percent_imaginary": 4.8}, "mean_frequency_cm-1": null, "zero_point_energy_meV_per_atom": null, "vibrational_entropy_J_per_K_mol_atoms": null, "isochoric_heat_capacity_J_per_K_mol_atoms": null}, "structure": {"cell": {"a": 19.565, "b": 4.5, "c": 9.032, "beta": 103.54}, "sites": [["Ba", "4i", 0.1526, 0, 0.0807], ["Ba", "4i", 0.1689, 0, 0.5812], ["Ba", "4i", 0.4999, 0, 0.7749], ["O", "2a", 0, 0, 0], ["Se", "2c", 0, 0, 0.5], ["Se", "4i", 0.3305, 0, 0.1628], ["S", "4i", 0.3362, 0, 0.6701]], "relaxed_in": "r²SCAN+rVV10", "starting_structure": "a calculated one from the Alexandria database"}, "ground_state": {"method": "r²SCAN+rVV10", "program": "our DFT code", "energy_above_hull_meV_per_atom": 81, "magnetic_order": "none"}, "notes_on_the_results": {"notes": ["There are imaginary modes at 6 of the 6 wavevectors that were calculated. The lowest calculated mode is 88i cm⁻¹ at Γ. It has 71% of its kinetic energy on O and 28% on Ba, and moves the atoms mostly along b. O moves furthest. So the crystal would distort at 0 K, unless zero-point motion prevents it. Heat can make such a structure stable, which harmonic phonons can't show.", "The sums over the modes don't count as values, since they need every mode to be real. With every imaginary mode, which is 4.8% of all, taken as a real one of the same size, the sums over the zone give a mean frequency of 114 cm⁻¹, a zero-point energy of 21.3 meV per atom, and at 298 K an entropy of 43.5 and a heat capacity of 24.2 J/(K·mol of atoms)."]}, "run_times": {"this_property": ["Our DFT code, r²SCAN+rVV10 single point, 106 runs: from 6 s (12 atoms, 80 k-points) to 67 s (24 atoms, 40 k-points) on 16 vCPUs, summing to 44 min.", "Our DFT code, r²SCAN DFPT permittivity and Born charges with their ground state (12 atoms, 36 k-points, further k-points of its own for the field's response): 28 s on 16 vCPUs (AMD EPYC).", "phonopy, phonon spectrum and thermal properties from given force constants (12 atoms): 8 s on 4 vCPUs (Intel Xeon).", "phonopy, phonon density of states from given force constants (12 atoms): 3 s on 4 vCPUs (Intel Xeon).", "phonopy, phonon dispersion from given force constants (12 atoms): 1 s on 4 vCPUs (Intel Xeon).", "Together these used 12 vCPU-hours."]}}